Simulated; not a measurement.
{"formula": "BaIrP", "space_group": "P2_13", "property": "dilute substitutional solute", "of": {"solute": "N", "on_the_site_of": "P"}, "method": {"name": "r²SCAN supercell, relaxed in a fixed cell and corrected for its strain", "program": "dft", "known_error": "In pure non-magnetic metals, plain r²SCAN missed 22 measured heats of solution by 0.13 eV on average and up to 0.5, 32 changes of volume by 0.6 Å³ and up to 3.8, with transition metals' the worst, and 18 bindings with a vacancy by 0.07 eV and up to 0.2, and all three heats at saturation were 0.3 to 0.7 eV too high; no compound was checked."}, "notes": ["One atom of N took the place of one of P in a supercell of 48 atoms that repeats every 11.3 Å, and the atoms were relaxed in the fixed cell.", "The values leave out spin–orbit coupling.", "The remaining notes are on the crystal's structure and ground state.", "A real form can lie above another if it is made at high pressure or temperature. DFT can also misrank two forms, as r²SCAN puts rutile above anatase, and hcp Co above bcc."], "caution": "The crystal's structure or ground state is in some doubt; see the notes after the results.", "structure": {"cell": {"a": 6.501}, "sites": [["Ba", "4a", 0.1203, 0.1203, 0.1203], ["Ir", "4a", 0.8475, 0.8475, 0.8475], ["P", "4a", 0.4029, 0.4029, 0.4029]], "relaxed_in": "r²SCAN", "starting_structure": "a calculated one from the Materials Project"}, "values": {"replaces": "P", "heat_of_solution_from_its_element_eV": 0.67, "chemical_potential_of_the_replaced_atom_for_that_heat_from_its_element_eV": -2.54, "heat_of_solution_at_saturation_eV": 2.04, "change_of_volume_Å3_per_solute_atom": -16.0}, "ground_state": {"method": "r²SCAN", "program": "dft", "energy_above_hull_meV_per_atom": 19, "magnetic_order": "none"}, "notes_on_the_results": {"notes": ["Its heat of solution on P is 0.67 eV, counted from N₂ molecules. That is for the growth of the host that favours the solute most, with a chemical potential, counted from the element at 0 K, of −2.54 eV for P, in equilibrium with solid BaIr₂ (structure by analogy) and solid Ba₃P₂ from the Materials Project. At saturation the heat on P is 2.04 eV, with chemical potentials, counted from the elements at 0 K, of −0.73 eV for N and −1.89 eV for P, in equilibrium with solid BaIrN from our own calculations. That heat depends on how stable solid BaIrN really is, for which only a predicted structure was used. The higher the heat at saturation, the less dissolves there. The other elements' sites weren't calculated, and may be cheaper.", "Relaxing moves the nearest atoms: 3 Ir by 0.26 Å inwards. The N ends 0.05 Å off the site, and as nearest neighbours has 3 Ir at 2.07 Å. By the cell's stress and the host's bulk modulus, each atom of N would shrink the crystal by 16.0 Å³, or 70% of a mean atom's volume. For the fixed cell's strain, 0.05 eV has been taken off its energy there. For a large misfit, larger cells changed the heats by up to 0.2 eV in our three tests, and may change them by more. This state has no moments, and no run started with one on the solute.", "No site between the atoms was calculated. The cell was relaxed again after the N had been pushed 0.3 Å off its place, so that no symmetry could hold it. That gained no more than 0.02 eV. A lower form may still have been missed. Zero-point motion and the entropy of vibrations are left out.", "The remaining notes are on the crystal's structure and ground state.", "The crystal lies 19 meV per atom above another structure of this formula, one built by analogy with a form of BaPdP, in space group Cmce."]}, "run_times": {"this_property": ["Choice of a supercell: 3 s on 16 vCPUs (AMD EPYC).", "r²SCAN single point, 3 runs (12 atoms, 500 k-points): 25 to 27 s each on 4 vCPUs (AMD EPYC), summing to 78 s.", "r²SCAN single point, 2 runs (48 atoms): 46 s (3×3×3 k-mesh, spin-polarised) and 2.1 min (5×5×5 k-mesh) on 16 vCPUs.", "r²SCAN relaxation in a fixed cell, 3 runs (48 atoms, 3×3×3 k-mesh): from 31 s (4 steps) to 67 s (5 steps) on 16 vCPUs (AMD EPYC), summing to 2.2 min.", "Together these used 88 vCPU-minutes.", "Its runs, timed or not, include those on the perfect crystal, but not any shared ones behind its elements' energies and its competing phases."]}}